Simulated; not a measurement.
{"formula": "MgSb2O4", "space_group": "P4_2/mbc", "property": "elastic stiffness", "method": {"name": "r²SCAN, from the stresses under strains of about 1% with the atoms relaxed, at 0 K", "program": "dft", "known_error": "In our tests of r²SCAN on semiconductors and insulators without moments, the bulk modulus was typically 6% from the measured one (167 crystals), and the shear modulus 4%, mostly too high (57)."}, "notes": ["The constants are the independent ones, in Voigt's notation, with x along a and y in the plane of a and b.", "The first three moduli are a polycrystal's, as Hill's means of Reuss's and Voigt's bounds, and they give the sound speeds and the Debye temperature. The hydrostatic bulk modulus is a single crystal's, in the limit of zero pressure. The minimum conductivity is Cahill's estimate of what vibrations alone would carry in the same solid fully disordered, at high temperature, and isn't the crystal's.", "An elastically stable crystal can still have unstable vibrations.", "The values leave out spin–orbit coupling.", "The remaining notes are on the crystal's structure and ground state.", "The gap in r²SCAN is typically 20 to 30% too narrow, by our tests."], "caution": "Some of these results are doubtful; see the notes after them.", "values": {"bulk_modulus_GPa": 57.3, "shear_modulus_GPa": 24.3, "young_modulus_GPa": 64.0, "poisson_ratio": 0.31, "elastically_stable": true, "elastic_constants_GPa": {"C11": 68.8, "C12": 57.9, "C13": 32.3, "C33": 141, "C44": 29.3, "C66": 47.9}, "density_g_per_cm3": 5.11, "hydrostatic_bulk_modulus_GPa": 56.4, "bulk_modulus_bounds_GPa": [56.4, 58.2], "shear_modulus_bounds_GPa": [17.0, 31.7], "universal_anisotropy_index": 4.4, "bulk_over_shear_modulus": 2.35, "young_moduli_along_x_y_z_GPa": [19.9, 19.9, 125], "linear_compressibilities_along_x_y_z_per_TPa": [6.89, 6.89, 3.93], "longitudinal_sound_speed_km_per_s": 4.19, "transverse_sound_speed_km_per_s": 2.18, "mean_sound_speed_km_per_s": 2.44, "debye_temperature_K": 292, "minimum_lattice_thermal_conductivity_W_per_m_K": 0.77}, "measured": ["Measured: density 5.09 g/cm³."], "structure": {"cell": {"a": 8.506, "c": 5.957}, "sites": [["Mg", "4d", 0, 0.5, 0.25], ["Sb", "8h", 0.1651, 0.1751, 0], ["O", "8g", 0.1773, 0.6773, 0.25], ["O", "8h", 0.1341, 0.4002, 0]], "relaxed_in": "r²SCAN", "starting_structure": "a calculated one from the Materials Project"}, "ground_state": {"method": "r²SCAN", "program": "dft", "energy_above_hull_meV_per_atom": 0, "magnetic_order": "none"}, "notes_on_the_results": {"notes": ["The crystal is so anisotropic that its polycrystal's shear modulus, and what follows from that, is only a rough guide."]}, "run_times": {"this_property": ["r²SCAN relaxation in a fixed cell for the elastic constants, 5 runs (28 atoms, 54 k-points): from 10 s (3 steps) to 24 s (5 steps) on 16 vCPUs (AMD EPYC), summing to 97 s."]}}